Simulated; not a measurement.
{"formula": "IrCuZn", "space_group": "C2/m", "property": "electric field gradients and quadrupole couplings", "method": {"name": "r²SCAN", "program": "dft", "known_error": "These runs use's own PAW data, which differ from the ground state's."}, "notes": ["The gradients are for atoms at rest. Vzz is the tensor's principal value of largest size. A coupling is the size of eQVzz/h, for the isotope's tabulated quadrupole moment Q (Stone, IAEA, INDC(NDS)-0833, 2021).", "Spin–orbit coupling is left out, which can move the gradients at and beside Ir. In our tests it moved some heavy elements' by next to nothing, and Bi's in Bi₂Se₃ by over half."], "caution": "Some of these results are doubtful; see the notes after them.", "structure": {"cell": {"a": 8.413, "b": 3.796, "c": 5.264, "beta": 110.54}, "sites": [["Ir", "4i", 0.163, 0, 0.0816], ["Cu", "4i", 0.4988, 0, 0.7457], ["Zn", "4i", 0.1691, 0, 0.5856]], "relaxed_in": "r²SCAN", "starting_structure": "a calculated one from the Alexandria database"}, "values": {"sites": {"Ir": {"Vzz_1e21_V_per_m2": -9.38, "asymmetry": 0.74, "Vzz_axis": "at 72° to its shortest bond (to Ir)", "isotope": "191Ir", "quadrupole_coupling_size_MHz": 185, "highest_NQR_line_MHz": 101}, "Cu": {"Vzz_1e21_V_per_m2": 1.63, "asymmetry": 0.66, "isotope": "63Cu", "quadrupole_coupling_size_MHz": 8.68, "highest_NQR_line_MHz": 4.64}, "Zn": {"Vzz_1e21_V_per_m2": 4.33, "asymmetry": 0.92, "isotope": "67Zn", "quadrupole_coupling_size_MHz": 12.8, "highest_NQR_line_MHz": 3.42}}}, "ground_state": {"method": "r²SCAN", "program": "dft", "energy_above_hull_meV_per_atom": 98, "magnetic_order": "none"}, "notes_on_the_results": {"notes": ["By Löwdin's projections in the DFT code, Ir's d orbitals hold 8.29 electrons, and dxy + dx²−y² − (dxz + dyz)/2 − dz² is −0.17, with z along the axis of Vzz. These counts move charge from anions to cations, so they compare only between sites with like neighbours, and to about 0.03 electron. A positive imbalance makes Vzz more positive, but uneven p orbitals, which aren't counted, often outweigh it.", "The gradient at Ir is less sure than the known error says.", "At Cu and Zn, a coarser mesh of k-points may change the gradient by up to a quarter, or by 0.04 × 10²¹ V/m² where it is small.", "Where the asymmetry is near 1, Vzz's sign and axis say little."]}, "run_times": {"this_property": ["r²SCAN single point with electric field gradients (6 atoms, 5,808 k-points): 74 s on 16 vCPUs (Intel Xeon).", "r²SCAN single point with electric field gradients on a coarser k-mesh as a check (6 atoms, 2,304 k-points): 1.7 min on 4 vCPUs (Intel Xeon).", "r²SCAN single point (6 atoms, 1,200 k-points): 69 s on 4 vCPUs (Intel Xeon).", "Together these used 31 vCPU-minutes."]}}